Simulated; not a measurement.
{"formula": "Mg2VSbO6", "space_group": "R3", "property": "relaxed structure and formation energy", "method": {"name": "r²SCAN", "program": "dft", "known_error": "On oxides and halides in our tests, it missed measured formation enthalpies by 0.07 eV per atom and volumes by 1% on average. Its competing phases and elements may have used any of our builds. Put on one zero, their energies agreed within 0.13 meV per atom in nine of ten, but about one magnetic run in fifty ended in another state."}, "notes": ["A learned potential took the relaxation's first steps, and DFT finished it. No distortion of lower symmetry was looked for, except any that an order of spins or orbitals brings, so the crystal may be unstable against one.", "The values with spin–orbit coupling rest on a further run, with no atom moved and the spins started along c. All the others leave it out.", "The hull is built from a list of measured and predicted phases of these elements, in the same method. Most of those were relaxed by a learned potential and then loosely by DFT, which in a few left the potential's cell as it was.", "In our tests the cohesive energies of 22 transition metals missed by 0.4 eV per atom on average, and a compound carries its elements' errors in proportion.", "A label such as Mg1 counts that element's sites, in the structure's order.", "Its gap is called direct or indirect in the zone of the magnetic cell, which is twice as large as the crystal's primitive cell and folds its bands.", "r²SCAN can choose the wrong magnetic order, or give one to a crystal that really has none."], "caution": "Some of these results are doubtful; see the notes after them.", "structure": {"cell": {"a": 5.144, "c": 13.796}, "sites": [["Mg", "3a", 0, 0, 0], ["Mg", "3a", 0, 0, 0.4993], ["V", "3a", 0, 0, 0.209], ["Sb", "3a", 0, 0, 0.7066], ["O", "9b", 0.0401, 0.3523, 0.7761], ["O", "9b", 0.0418, 0.6838, 0.278]], "relaxed_in": "r²SCAN", "before_relaxation": {"source": "a calculated one from the Alexandria database", "space_group": "R3", "cell": {"a": 5.215, "c": 13.991}, "sites": [["Mg", "3a", 0, 0, 0], ["Mg", "3a", 0, 0, 0.4996], ["V", "3a", 0, 0, 0.2093], ["Sb", "3a", 0, 0, 0.7068], ["O", "9b", 0.0393, 0.3525, 0.7762], ["O", "9b", 0.0417, 0.6813, 0.2784]]}}, "values": {"formation_energy_eV_per_atom": -2.429, "energy_above_hull_meV_per_atom": 85, "cohesive_energy_eV_per_atom": 5.2, "band_gap_eV": 0.94, "gap_is_direct": false, "least_direct_gap_eV": 0.97, "density_g_per_cm3": 5.0, "volume_Å3_per_atom": 10.54, "magnetic_order": "antiferromagnetic", "kind_of_order_is_decided_in_this_method": true, "net_moment_μB_per_formula_unit": 0.0, "formation_energy_with_spin_orbit_eV_per_atom": -2.425, "band_gap_with_spin_orbit_eV": 0.94, "dimensions_of_bonding": 3, "is_polar": true, "nearest_neighbours_Å": {"Sb–O": 1.97, "V–O": 1.99, "Mg–O": 2.02}, "neighbours": {"Mg1": "6 O (3 at 2.02 and 3 at 2.17 Å) [MgO₆ octahedron, angles 77 to 107°]", "Mg2": "6 O (3 at 2.03 and 3 at 2.19 Å) [MgO₆ octahedron, angles 76 to 106°]", "V": "6 O (3 at 1.99 and 3 at 2.08 Å) [VO₆ octahedron, angles 81 to 99°]", "Sb": "6 O (3 at 1.97 and 3 at 2.03 Å) [SbO₆ octahedron, angles 83 to 98°]", "O1": "1 Sb at 1.97 Å, 2 Mg at 2.03 and 2.17 Å and 1 V at 2.08 Å", "O2": "1 V at 1.99 Å, 2 Mg at 2.02 and 2.19 Å and 1 Sb at 2.03 Å"}, "shortest_distances_of_other_pairs_Å": {"Mg–Sb": 2.86, "Mg–V": 2.88, "V–Sb": 3.74, "Mg–Mg": 3.75}, "lowest_mixture_of_other_formulas": [{"formula": "Mg3V2O8", "space_group": "Cmce", "share_of_atoms": 0.65, "formation_energy_eV_per_atom": -2.839, "structure_is_from": "the Materials Project"}, {"formula": "MgSb2O4", "space_group": "P4_2/mbc", "share_of_atoms": 0.35, "formation_energy_eV_per_atom": -1.911, "structure_is_from": "the Materials Project"}], "energy_above_that_mixture_meV_per_atom": 85}, "notes_on_the_results": {"notes": ["Through its 6 O, Mg1 shares a face with 1 V, edges with 3 Sb, and corners with 6 Mg (Mg–O–Mg 126 to 127°) and 3 V. Through its 6 O, Mg2 shares a face with 1 Sb, edges with 3 V, and corners with 6 Mg (Mg–O–Mg 126 to 127°) and 3 Sb. Through its 6 O, V shares a face with 1 Mg, edges with 3 Mg, and corners with 3 Mg and 6 Sb. Through its 6 O, Sb shares a face with 1 Mg, edges with 3 Mg, and corners with 3 Mg and 6 V.", "The formation energy is relative to hcp Mg, bcc V, rhombohedral Sb and O₂ molecules.", "Another structure of this formula, one from the Materials Project in space group P2_1/m, lies 65 meV per atom above the crystal.", "Without a U, the gap in r²SCAN of a compound with moments on an open d shell can be several times too narrow."]}, "run_times": {"relaxation_and_ground_state": ["The learned potential PET-OMat, first guess at the structure, which DFT may not use (10 atoms): 7 s on 4 vCPUs (Intel Xeon).", "r²SCAN single point, 4 runs (10 atoms): from 8 s (6×6×6 k-mesh, light settings) to 22 s (7×7×7 k-mesh, spin-polarised) on 4 vCPUs (AMD EPYC), summing to 53 s.", "r²SCAN single point, 6 runs (spin-polarised): from 7 s (20 atoms, 108 k-points, light settings) to 1.7 min (20 atoms, 216 k-points) on 16 vCPUs (AMD EPYC), summing to 2.7 min.", "r²SCAN relaxation (10 atoms, 6×6×6 k-mesh, spin-polarised, 6 steps): 13 s on 16 vCPUs (AMD EPYC).", "r²SCAN single point with band energies, 4 runs (20 atoms, spin-polarised): from 15 s (60 k-points, bands at 14 k-points) to 98 s (216 k-points, bands at 305 k-points) on 16 vCPUs (AMD EPYC), summing to 3.3 min.", "r²SCAN+SOC single point with band energies (20 atoms, 60 k-points, bands at 14 k-points): 41 s on 16 vCPUs (AMD EPYC).", "Together these used 1.9 vCPU-hours."]}}